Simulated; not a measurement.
{"formula": "K3NbS4", "space_group": "Pnma", "property": "relaxed structure and formation energy", "method": {"name": "r²SCAN+rVV10", "program": "dft", "known_error": "On compounds with a large volume per atom in our tests, it missed measured formation enthalpies by 0.06 eV per atom and volumes by 1.7% on average. Its competing phases and elements may have used one too. Put on one zero, their energies agreed within 0.13 meV per atom in nine of ten, but about one magnetic run in fifty ended in another state."}, "notes": ["A learned potential took the relaxation's first steps, and DFT finished it. No distortion of lower symmetry was looked for, except any that an order of spins or orbitals brings, so the crystal may be unstable against one.", "The hull is built from a list of measured and predicted phases of these elements, in the same method. Most of those were relaxed by a learned potential and then loosely by DFT, which in a few left the potential's cell as it was.", "In our tests the cohesive energies of 22 transition metals missed by 0.4 eV per atom on average, and a compound carries its elements' errors in proportion.", "A label such as K1 counts that element's sites, in the structure's order.", "The formation energy is relative to bcc K, bcc Nb and orthorhombic S₈.", "Our list of phases has no other structure of this formula, so none was compared.", "The gap in r²SCAN+rVV10 is typically 20 to 30% too narrow, by our tests."], "structure": {"cell": {"a": 9.24, "b": 10.614, "c": 9.349}, "sites": [["K", "4c", 0.1346, 0.25, 0.0827], ["K", "8d", 0.0564, 0.5443, 0.289], ["Nb", "4c", 0.2138, 0.25, 0.5139], ["S", "4c", 0.1916, 0.25, 0.7561], ["S", "4c", 0.4879, 0.25, 0.0852], ["S", "8d", 0.1661, 0.5726, 0.9479]], "relaxed_in": "r²SCAN+rVV10", "before_relaxation": {"source": "a calculated one from the Materials Project", "space_group": "Pnma", "cell": {"a": 9.314, "b": 10.755, "c": 9.509}, "sites": [["K", "4c", 0.1333, 0.25, 0.0768], ["K", "8d", 0.0598, 0.545, 0.2878], ["Nb", "4c", 0.2136, 0.25, 0.5121], ["S", "4c", 0.1885, 0.25, 0.7516], ["S", "4c", 0.4902, 0.25, 0.0888], ["S", "8d", 0.1656, 0.5743, 0.9481]]}}, "values": {"formation_energy_eV_per_atom": -1.453, "energy_above_hull_meV_per_atom": 0, "cohesive_energy_eV_per_atom": 4.18, "band_gap_eV": 2.68, "gap_is_direct": true, "least_direct_gap_eV": 2.68, "density_g_per_cm3": 2.45, "volume_Å3_per_atom": 28.65, "magnetic_order": "none", "dimensions_of_bonding": 3, "is_polar": false, "nearest_neighbours_Å": {"Nb–S": 2.27, "K–S": 3.1}, "neighbours": {"K1": "7 S at 3.10 to 3.66 Å [2 more S at 4.31 Å]", "K2": "7 S at 3.19 to 3.55 Å", "Nb": "4 S (3 at 2.27 and 1 at 2.28 Å) [NbS₄ tetrahedron]", "S1": "1 Nb at 2.27 Å and 5 K (1 at 3.10, 2 at 3.19 and 2 at 3.21 Å)", "S2": "1 Nb at 2.28 Å and 6 K at 3.26 to 3.55 Å", "S3": "1 Nb at 2.27 Å and 5 K at 3.21 to 3.66 Å"}, "shortest_distances_of_other_pairs_Å": {"K–K": 3.74, "K–Nb": 3.79}, "lowest_mixture_of_other_formulas": [{"formula": "KNb2S4", "space_group": "Pbcm", "share_of_atoms": 0.438, "formation_energy_eV_per_atom": -1.458, "structure_is_by_analogy": true}, {"formula": "K2S2", "space_group": "P-62m", "share_of_atoms": 0.312, "formation_energy_eV_per_atom": -1.119, "structure_is_from": "the Materials Project"}, {"formula": "K5S3", "space_group": "I4/m", "share_of_atoms": 0.25, "formation_energy_eV_per_atom": -1.234, "structure_is_by_analogy": true}], "energy_above_that_mixture_meV_per_atom": -157}, "notes_on_the_results": {"notes": ["The relaxed crystal is itself among the listed phases, one from the Materials Project, and the Materials Project or the COD lists a sample in its space group.", "No moments survive from a start with parallel spins.", "The band gap is direct, at Γ."]}, "run_times": {"relaxation_and_ground_state": ["The learned potential PET-MAD, first guess at the structure, which DFT may not use (32 atoms): 12 s on 4 vCPUs (Intel Xeon).", "r²SCAN+rVV10 single point, 2 runs (32 atoms): 20 s (54 k-points) and 21 s (3×3×3 k-mesh, spin-polarised) on 16 vCPUs (AMD EPYC).", "r²SCAN+rVV10 relaxation (32 atoms, 3×3×3 k-mesh, 5 steps): 25 s on 16 vCPUs (AMD EPYC).", "r²SCAN+rVV10 single point with band energies, 2 runs (32 atoms, 3×3×3 k-mesh): 12 s (bands at 4 k-points) and 27 s (bands at 47 k-points) on 16 vCPUs (AMD EPYC).", "Together these used 29 vCPU-minutes."]}}